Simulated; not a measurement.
{"formula": "BaMg4Ge3", "space_group": "P4/mmm", "property": "optical response and colour of a metal", "method": {"name": "r²SCAN", "program": "dft", "known_error": "In our tests on 21 metals, its reflectance near 633 nm missed the measured one by 4 percentage points in the median, but by 19 to 28 in copper, TiN and AuAl₂, and in an earlier test by 38 in VN."}, "notes": ["The spectrum is that of independent particles, without local fields or spin–orbit coupling. The free electrons' damping isn't calculated, but taken as 0.1 eV. The transitions between bands are smeared by 0.1 eV, and their lifetimes, which would smooth peaks and dips, are left out.", "A reflectance is a flat surface's at normal incidence, and the colour is that of its mirror reflection in daylight. They and ε are means over polarisations. The film is free-standing and has that mean ε, and the sunlight is AM1.5G. The sphere is far smaller than the wavelength, and a value for a range is a mean over photon energy."], "caution": "Some of these results are doubtful; see the notes after them.", "values": {"unscreened_plasma_energy_of_free_electrons_eV": null, "polarisation_of_plasmon_and_onset": "none, as they are those of the mean ε", "lowest_plasmon_eV": null, "interband_onset_eV": null, "reflectance_percent": {"450 nm": 55, "550 nm": 50, "633 nm": 47, "650 nm": 47}, "permittivity_at_633_nm": {"ε1": 20, "ε2": 16}, "interband_ε2": {"0.5 eV": 2.6, "0.75 eV": 2.4, "1 eV": 2.3, "1.25 eV": 6.7, "1.5 eV": 13, "2 eV": 16, "3 eV": 25, "5 eV": 7.0}, "colour_CIELAB": {"L*": 76, "a*": -1, "b*": -5, "C*": 5}, "sunlight_absorbed_by_an_opaque_piece_percent": 54, "daylight_through_a_10_nm_film_percent": 19, "width_of_hyperbolic_range_eV": 0.0, "absorption_of_a_small_sphere_in_water_um2_per_um3": {"400 to 700 nm": 7.7, "700 to 1350 nm": 1.6}, "mean_interband_ε2_from_800_to_2500_nm": 5.2}, "structure": {"cell": {"a": 4.631, "c": 8.736}, "sites": [["Ba", "1a", 0, 0, 0], ["Mg", "4i", 0, 0.5, 0.3192], ["Ge", "1b", 0, 0, 0.5], ["Ge", "2h", 0.5, 0.5, 0.1483]], "relaxed_in": "r²SCAN", "starting_structure": "a measured one from the Crystallography Open Database"}, "ground_state": {"method": "r²SCAN", "program": "dft", "energy_above_hull_meV_per_atom": 0, "magnetic_order": "none"}, "notes_on_the_results": {"notes": ["In this method it is a semimetal, whose few free carriers depend on how the Fermi level is smeared. Their plasma energy comes out about 1.1 eV (1.1 across c and 1.0 along c), which is too rough to count as a value, and the plasmon gets none either.", "Up to 8 eV, the mean ε₂ of the transitions between bands has a local peak of 27 at 2.8 eV. It is already over 1 at 0.3 eV, the lowest energy that is looked at, so no onset is given.", "The absorption of a small sphere of it in water has no strong, clear peak between 0.5 and 5 eV, but rises to 62 μm² per μm³ by 5 eV. The sphere's plasmon needs ε₁ near −3.5 and a small ε₂.", "From 2.87 eV to 2.98 eV, ε₁ is negative for one polarisation and positive for another. But to count as hyperbolic it has to be larger in size than ε₂ in both, and no such range is 0.05 eV wide. Within that stretch it comes nearest at 2.96 eV, where ε is −1.1 + 20i across c and 2.3 + 37i along c."]}, "run_times": {"this_property": ["r²SCAN single point with independent-particle optics (8 atoms, 384 k-points, 58 empty bands): 7.3 min on 4 vCPUs (AMD EPYC)."]}}